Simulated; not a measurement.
{"formula": "Ag14AuGa", "space_group": "Amm2", "property": "relaxed structure and formation energy", "method": {"name": "r²SCAN", "program": "dft", "known_error": "On alloys and other crystals with few anions or none in our tests, it missed measured formation enthalpies by 0.05 eV per atom and volumes by 1.5% on average. Its competing phases and elements may have used any of our builds. Put on one zero, their energies agreed within 0.13 meV per atom in nine of ten, but about one magnetic run in fifty ended in another state."}, "notes": ["A learned potential took the relaxation's first steps, and DFT finished it. No distortion of lower symmetry was looked for, except any that an order of spins or orbitals brings, so the crystal may be unstable against one.", "The values with spin–orbit coupling rest on a further run, with no atom moved. All the others leave it out.", "The hull is built from a list of measured and predicted phases of these elements, in the same method. Most of those were relaxed by a learned potential and then loosely by DFT, which in a few left the potential's cell as it was.", "In our tests the cohesive energies of 22 transition metals missed by 0.4 eV per atom on average, and a compound carries its elements' errors in proportion.", "The states at the Fermi level are averaged over about 0.1 eV.", "A label such as Ag1 counts that element's sites, in the structure's order.", "The formation energy is relative to fcc Ag, fcc Au and α-Ga.", "Our list of phases has no other structure of this formula, so none was compared."], "values": {"formation_energy_eV_per_atom": -0.013, "energy_above_hull_meV_per_atom": 16, "cohesive_energy_eV_per_atom": 2.92, "band_gap_eV": 0.0, "states_at_fermi_level_per_eV_per_atom": 0.25, "unenhanced_sommerfeld_coefficient_mJ_per_K2_per_mol_of_atoms": 0.59, "density_g_per_cm3": 10.72, "volume_Å3_per_atom": 17.21, "magnetic_order": "none", "formation_energy_with_spin_orbit_eV_per_atom": -0.013, "band_gap_with_spin_orbit_eV": 0.0, "states_at_fermi_level_with_spin_orbit_per_eV_per_atom": 0.25, "dimensions_of_bonding": 3, "is_polar": true, "nearest_neighbours_Å": {"Ag–Ag": 2.87, "Ag–Ga": 2.88, "Au–Ga": 2.88}, "neighbours": {"Ag1, Ag2 and Ag5": "12 Ag at 2.87 to 2.92 Å [anticuboctahedron]", "Ag3": "11 Ag at 2.88 to 2.92 Å and 1 Au at 2.91 Å [cuboctahedron]", "Ag4": "1 Ga at 2.88 Å and 11 Ag at 2.88 to 2.91 Å [cuboctahedron]", "Ag6": "8 Ag at 2.88 to 2.92 Å, 2 Ga at 2.89 and 2.92 Å and 2 Au at 2.90 and 2.91 Å [anticuboctahedron]", "Ag7": "10 Ag at 2.87 to 2.92 Å, 1 Ga at 2.89 Å and 1 Au at 2.90 Å [cuboctahedron]", "Au": "2 Ga at 2.88 Å and 10 Ag (6 at 2.90 and 4 at 2.91 Å) [anticuboctahedron]", "Ga": "10 Ag (2 at 2.88, 6 at 2.89 and 2 at 2.92 Å) and 2 Au at 2.88 Å [anticuboctahedron]"}, "lowest_mixture_of_other_formulas": [{"formula": "Ag", "share_of_atoms": 0.625}, {"formula": "Ag8Au", "space_group": "I4/mmm", "share_of_atoms": 0.281, "formation_energy_eV_per_atom": -0.03, "structure_is_from": "Alexandria"}, {"formula": "AuGa2", "space_group": "Fm-3m", "share_of_atoms": 0.094, "formation_energy_eV_per_atom": -0.225, "structure_is_from": "the Materials Project"}], "energy_above_that_mixture_meV_per_atom": 16}, "structure": {"cell": {"a": 9.485, "b": 5.759, "c": 10.081}, "sites": [["Ag", "2a", 0, 0, 0.0007], ["Ag", "2a", 0, 0, 0.5], ["Ag", "4c", 0.2477, 0, 0.6657], ["Ag", "4c", 0.2509, 0, 0.1666], ["Ag", "4d", 0, 0.2492, 0.251], ["Ag", "4e", 0.5, 0.2499, 0.5809], ["Ag", "8f", 0.2513, 0.2488, 0.4158], ["Au", "2b", 0.5, 0, 0.8304], ["Ga", "2b", 0.5, 0, 0.3294]], "relaxed_in": "r²SCAN", "before_relaxation": {"source": "a calculated one from the Alexandria database", "space_group": "Amm2", "cell": {"a": 9.588, "b": 5.833, "c": 10.169}, "sites": [["Ag", "2a", 0, 0, 0], ["Ag", "2a", 0, 0, 0.4992], ["Ag", "4c", 0.2475, 0, 0.6662], ["Ag", "4c", 0.2504, 0, 0.1668], ["Ag", "4d", 0, 0.249, 0.2503], ["Ag", "4e", 0.5, 0.2498, 0.5822], ["Ag", "8f", 0.2511, 0.2486, 0.4159], ["Au", "2b", 0.5, 0, 0.8317], ["Ga", "2b", 0.5, 0, 0.3304]]}}, "notes_on_the_results": {"notes": ["The relaxed crystal is itself among the listed phases, one from Alexandria.", "No lower state came from starting with parallel spins."]}, "run_times": {"relaxation_and_ground_state": ["The learned potential PET-MAD, first guess at the structure, which DFT may not use (16 atoms): 9 s on 4 vCPUs (AMD EPYC).", "r²SCAN single point, 2 runs (16 atoms): 29 s (32 k-points, spin-polarised) and 54 s (120 k-points, light settings) on 4 vCPUs (Intel Xeon).", "r²SCAN single point, 3 runs (16 atoms): from 12 s to 50 s (both of those: 120 k-points, spin-polarised, light settings) on 16 vCPUs, summing to 90 s.", "r²SCAN relaxation, 2 runs (16 atoms): 22 s (128 k-points, 7 steps) and 58 s (864 k-points, 5 steps) on 16 vCPUs (AMD EPYC).", "r²SCAN single point with band energies (16 atoms, 180 k-points, bands at 148 k-points): 71 s on 16 vCPUs (Intel Xeon).", "r²SCAN single point with density of states (16 atoms, 75 k-points, 600-point k-mesh for the density of states): 18 s on 16 vCPUs (AMD EPYC).", "r²SCAN+SOC single point with density of states (16 atoms, 75 k-points, 600-point k-mesh for the density of states): 2.4 min on 16 vCPUs (Intel Xeon).", "Together these used 1.9 vCPU-hours."]}}